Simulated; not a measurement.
{"formula": "CaPt2Ga2", "space_group": "P4/nmm", "property": "Bader charges", "method": {"name": "r²SCAN, with Bader's analysis of the density", "program": "our DFT code", "known_error": "In our tests on over 100 crystals, our DFT code's and VASP's mean charges of an element differed by 0.01 e in the median, and by about 0.3 e at most, in perchlorates, where our DFT code's match a calculation with all the electrons."}, "notes": ["Sites are numbered by element in the order of the structure's list, and are given only where an element's atoms differ by 0.05 e or more.", "A Bader charge is not an oxidation state: in a salt it's usually smaller, and in an alloy it also counts how the atoms share the space.", "Our own script averages the atoms' charges, and gives any maximum of the density on a bond between two like atoms of a non-metal or metalloid to those atoms.", "Electrons between the atoms, as in an electride, count as an atom's unless the density has a maximum there.", "The values leave out spin–orbit coupling."], "structure": {"origin_choice": 2, "cell": {"a": 4.143, "c": 10.811}, "sites": [["Ca", "2c", 0.25, 0.25, 0.2498], ["Pt", "2a", 0.75, 0.25, 0], ["Pt", "2c", 0.25, 0.25, 0.6364], ["Ga", "2b", 0.75, 0.25, 0.5], ["Ga", "2c", 0.25, 0.25, 0.8665]], "relaxed_in": "r²SCAN", "starting_structure": "a calculated one from the Open Quantum Materials Database"}, "values": {"mean_charges_e": {"Ca": 1.46, "Pt": -1.23, "Ga": 0.5}, "charges_of_unlike_sites_e": {"Pt1": -0.91, "Pt2": -1.54, "Ga1": 0.54, "Ga2": 0.45}, "mean_basin_volumes_Å3": {"Ca": 13.5, "Pt": 25.1, "Ga": 14.5}}, "ground_state": {"method": "r²SCAN", "program": "our DFT code", "energy_above_hull_meV_per_atom": 0, "magnetic_order": "none"}, "run_times": {"this_property": ["Our DFT code, r²SCAN single point with Bader charges (10 atoms, 486 k-points): 34 s on 4 vCPUs (AMD EPYC)."]}}